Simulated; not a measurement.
{"formula": "SiH3I", "space_group": "P2_1/c", "property": "band gap under pressure", "method": {"name": "r²SCAN+rVV10, from cells of slightly less and more volume with the shape and atoms relaxed, at 0 K", "program": "dft", "known_error": "In our tests of r²SCAN on nine mostly stiff crystals without moments, the gap's dE/d ln V was on average 1.0 eV from the measured one and its dE/dP 7 meV per GPa, though a soft crystal's error per GPa can be many times that."}, "notes": ["Its molecules, chains or layers are only weakly bound to one another, so the modulus, and any slope per GPa, is rough.", "The slopes leave out spin–orbit coupling, which can change them.", "The remaining notes are on the crystal's structure and ground state.", "In a crystal of molecules, the gap in r²SCAN+rVV10 was typically 35 to 45% narrower than by G₀W₀ in our tests.", "With spin–orbit coupling a gap in r²SCAN+rVV10 is usually too narrow, so it needn't be nearer the real one than the gap without."], "caution": "Some of these results are doubtful; see the notes after them.", "values": {"gap_slope_with_pressure_meV_per_GPa": -260, "gap_slope_with_log_volume_eV": 2.05, "least_direct_gap_slope_with_log_volume_eV": 0.5, "hydrostatic_bulk_modulus_GPa": 7.9}, "structure": {"cell": {"a": 4.474, "b": 8.256, "c": 10.521, "beta": 102.49}, "sites": [["Si", "4e", 0.0598, 0.0721, 0.2932], ["H", "4e", 0.0869, 0.0375, 0.6275], ["H", "4e", 0.1669, 0.6673, 0.3003], ["H", "4e", 0.2785, 0.5138, 0.7301], ["I", "4e", 0.3659, 0.2292, 0.9435]], "relaxed_in": "r²SCAN+rVV10", "starting_structure": "a measured one from the Crystallography Open Database"}, "ground_state": {"method": "r²SCAN+rVV10", "program": "dft", "energy_above_hull_meV_per_atom": 0, "band_gap_eV": 4.43, "band_gap_with_spin_orbit_eV": 4.22, "magnetic_order": "none"}, "notes_on_the_results": {"notes": ["With 2% less and more volume (steps of 0.02 in ln V), and the shape and atoms relaxed, the pressure changes by +0.17 and −0.15 GPa, which is a bulk modulus of 7.9 GPa. Each 1% of volume changes a by 0.40%, b by 0.32% and c by 0.32%, and the angles too.", "The r²SCAN+rVV10 gap changes by −42 meV when squeezed and by +40 meV when stretched, so dE/d ln V is 2.05 eV and dE/dP is −259.8 meV per GPa.", "The least direct gap changes by −10 meV when squeezed and by +10 meV when stretched, so its dE/d ln V is 0.50 eV and its dE/dP is −63.3 meV per GPa.", "A slope of under 1 eV in the volume is within the method's error, so even its sign is unsure."]}, "run_times": {"this_property": ["r²SCAN+rVV10 relaxation in a fixed cell, 9 runs (20 atoms, 108 k-points): from 8 s (1 step) to 23 s (4 steps) on 16 vCPUs (AMD EPYC), summing to 2.1 min.", "r²SCAN+rVV10 single point with band energies, 3 runs (20 atoms, 30 k-points): from 6 s (bands at 39 k-points) to 8 s (bands at 43 k-points) on 16 vCPUs (AMD EPYC), summing to 21 s.", "Together these used 40 vCPU-minutes."]}}